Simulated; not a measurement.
{"formula": "YZnAsS", "space_group": "R-3m", "property": "relaxed structure and formation energy", "method": {"name": "r²SCAN", "program": "dft", "known_error": "On compounds other than oxides and halides in our tests, it missed measured formation enthalpies by 0.06 eV per atom and volumes by 1.6% on average. Its competing phases and elements may have used one too. Put on one zero, their energies agreed within 0.13 meV per atom in nine of ten, but about one magnetic run in fifty ended in another state."}, "notes": ["A learned potential took the relaxation's first steps, and DFT finished it. No distortion of lower symmetry was looked for, except any that an order of spins or orbitals brings, so the crystal may be unstable against one.", "The hull is built from a list of measured and predicted phases of these elements, in the same method. Most of those were relaxed by a learned potential and then loosely by DFT, which in a few left the potential's cell as it was.", "In our tests the cohesive energies of 22 transition metals missed by 0.4 eV per atom on average, and a compound carries its elements' errors in proportion.", "Our list of phases has no other structure of this formula, so none was compared."], "caution": "Some of these results are doubtful; see the notes after them.", "values": {"formation_energy_eV_per_atom": -1.328, "energy_above_hull_meV_per_atom": 72, "cohesive_energy_eV_per_atom": 4.18, "band_gap_eV": 0.54, "gap_is_direct": false, "least_direct_gap_eV": 0.57, "density_g_per_cm3": 4.93, "volume_Å3_per_atom": 21.98, "magnetic_order": "none", "dimensions_of_bonding": 3, "is_polar": false, "nearest_neighbours_Å": {"Zn–As": 2.56, "Y–S": 2.63}, "neighbours": {"Y": "4 S (3 at 2.63 and 1 at 3.03 Å) and 3 As at 3.15 Å", "Zn": "4 As (3 at 2.56 and 1 at 2.57 Å) and 3 Zn at 3.06 Å [ZnAs₄ tetrahedron]", "As": "4 Zn (3 at 2.56 and 1 at 2.57 Å) and 3 Y at 3.15 Å", "S": "4 Y (3 at 2.63 and 1 at 3.03 Å)"}, "shortest_distances_of_other_pairs_Å": {"Y–Zn": 3.66}, "lowest_mixture_of_other_formulas": [{"formula": "YZn3As3", "space_group": "P6_3/mmc", "share_of_atoms": 0.583, "formation_energy_eV_per_atom": -0.68, "structure_is_by_analogy": true}, {"formula": "Y2S3", "space_group": "Ia-3", "share_of_atoms": 0.417, "formation_energy_eV_per_atom": -2.408, "structure_is_by_analogy": true}], "energy_above_that_mixture_meV_per_atom": 72}, "structure": {"cell": {"a": 4.253, "c": 33.678}, "sites": [["Y", "6c", 0, 0, 0.1078], ["Zn", "6c", 0, 0, 0.3061], ["As", "6c", 0, 0, 0.3825], ["S", "6c", 0, 0, 0.1978]], "relaxed_in": "r²SCAN", "before_relaxation": {"source": "a calculated one from the Alexandria database", "space_group": "R-3m", "cell": {"a": 4.299, "c": 33.545}, "sites": [["Y", "6c", 0, 0, 0.1089], ["Zn", "6c", 0, 0, 0.3058], ["As", "6c", 0, 0, 0.3834], ["S", "6c", 0, 0, 0.1972]]}}, "notes_on_the_results": {"notes": ["With a gap as narrow as this crystal's, r²SCAN can put the wrong valley lowest, as it does in Ge.", "Through its 3 As and 4 S, Y shares edges with 9 Y and 3 Zn, and corners with 6 Zn. Through its 4 As, Zn shares edges with 3 Y and 3 Zn, and corners with 6 Y and 6 Zn (Zn–As–Zn 112°).", "The strongest bonds, judged by their lengths, form a three-dimensional network, which would be layers without the Y–S bonds of 3.03 Å or more.", "The formation energy is relative to hcp Y (ferromagnetic in r²SCAN, unlike the real metal; the moments lower that metal by about 40 meV per Y atom), hcp Zn, black As (not its usual form) and orthorhombic S₈.", "The Y₂S₃ in the mixture lies 9 meV per atom below a measured form, which is in space group P2_1/m (COD 4030479).", "No moments survive from a start with parallel spins.", "The band gap is indirect, from Γ to the zone-boundary point k = (0, 0, 1.5). At their nearest, the two edges' k-points lie 0.28 Å⁻¹ apart. The least direct gap lies at Γ. Here k is in the reciprocal axes of the conventional cell.", "At its size, the gap in r²SCAN is typically 20 to 40% too narrow, by our tests, and can be under half the real one."]}, "run_times": {"relaxation_and_ground_state": ["The learned potential PET-MAD, first guess at the structure, which DFT may not use (8 atoms): 14 s on 4 vCPUs (AMD EPYC).", "r²SCAN single point, 3 runs (8 atoms): from 8 s (64 k-points, spin-polarised) to 12 s (392 k-points) on 4 vCPUs (AMD EPYC), summing to 30 s.", "r²SCAN relaxation (8 atoms, 98 k-points, 6 steps): 17 s on 4 vCPUs (AMD EPYC).", "r²SCAN single point with band energies, 2 runs (8 atoms, 169 k-points): 10 s (bands at 88 k-points) and 10 s (bands at 6 k-points) on 4 vCPUs (AMD EPYC).", "Together these used 5.4 vCPU-minutes."]}}